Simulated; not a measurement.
{"formula": "Ba2PtAu", "space_group": "Amm2", "property": "orbital make-up of the electronic states", "method": {"name": "r²SCAN, with Löwdin's projections of the states", "program": "our DFT code", "known_error": "In our tests on 61 crystals, our DFT code and VASP agreed within 0.05 eV on a centre and 1 point on a share nine times in ten, but another choice of orbitals often changes a share by 10 to 60% of itself, and typically moves a centre by 0.1 eV, or by 0.3 for an early metal's d and 0.7 for a metal's p."}, "notes": ["Our DFT code projects the states on free atoms' orbitals, made orthogonal by Löwdin's method, and our own script averages over energy, so counts and shares are approximate.", "A shell's centre is the mean energy of the middle 80% of its filled states, over all its element's atoms, and its marks are the means around their 10% and 90% points. Its count includes its share of the bonds, so a formally empty shell has one too.", "Energies are from the Fermi level, and states are counted down to −12 eV, or −17 for Ba 5p. A shell may have gaps between its marks, so its centre is a mean and needn't be a level. Weight in a distant band can pull a mark far out, and the centre too.", "Densities of states are of both spins, and are converged to about 5%, except beside narrow peaks and in dips. Those at the Fermi level are averaged over about 0.1 eV, so beside a steep edge they take in its tail.", "The rest of the states lies in shells that aren't named, such as most elements' outer s, or in no orbital, as between the atoms. Most metals' empty p shells aren't projected on, so their neighbours' counts and shares take in part of that weight.", "The empty d shell of Ba is projected on for the shares, and not for the counts.", "The d shell of Ba is wide enough to take in part of the neighbours' states, so its weight at the Fermi level can be too high.", "These states are calculated without spin–orbit coupling, which would split Au 5d, Ba 5p and Pt 5d."], "values": {"filled_shells": {"Ba 5p": {"electrons_per_atom": 6.0, "centre_eV": -14.1, "lower_mark_eV": -14.4, "upper_mark_eV": -13.8}, "Pt 5d": {"electrons_per_atom": 9.5, "centre_eV": -2.53, "lower_mark_eV": -3.5, "upper_mark_eV": -2.0}, "Au 5d": {"electrons_per_atom": 9.8, "centre_eV": -4.82, "lower_mark_eV": -5.1, "upper_mark_eV": -4.1}}, "states_at_the_fermi_level_per_eV_per_atom": 0.54, "mean_states_per_eV_per_atom_in_ranges_from_the_fermi_level": {"−1.5 to 0 eV": 0.17, "−0.3 to 0 eV": 0.41, "0 to 0.3 eV": 0.67, "0 to 1.5 eV": 0.86}, "shares_at_the_fermi_level_percent": {"Ba 5d": 61, "Pt 5d": 5, "Au 5d": 2, "the rest": 32}, "states_at_the_fermi_level_per_eV_per_atom_of_its_element": {"Ba 5d": 0.67, "Pt 5d": 0.11, "Au 5d": 0.033}}, "structure": {"cell": {"a": 4.755, "b": 4.439, "c": 11.942}, "sites": [["Ba", "2a", 0, 0, 0], ["Ba", "2b", 0.5, 0, 0.274], ["Pt", "2a", 0, 0, 0.7152], ["Au", "2b", 0.5, 0, 0.5622]], "relaxed_in": "r²SCAN", "starting_structure": "a calculated one from the Materials Project"}, "ground_state": {"method": "r²SCAN", "program": "our DFT code", "energy_above_hull_meV_per_atom": 14, "magnetic_order": "none"}, "notes_on_the_results": {"notes": ["Within 1.5 eV of the Fermi level the density of states, per eV and atom and averaged over about 0.1 eV, is highest (1.15) at +1.45 eV. Within 1.5 eV of the Fermi level it is lowest (0.012) at −1.25 eV."]}, "run_times": {"this_property": ["Our DFT code, r²SCAN single point with density of states, 2 runs (4 atoms, 648 k-points, 3,584-point k-mesh for the density of states): 31 to 37 s each on 16 vCPUs (AMD EPYC).", "Of these, the runs added for the analysis of the shells (methods run: r²SCAN) used 9.9 vCPU-minutes.", "Of these, the runs added for the analysis of the Fermi level (methods run: r²SCAN) used 8.3 vCPU-minutes.", "A calculation may also rest on runs that weren't added for it."]}}